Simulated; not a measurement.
{"step": "CH3CH2I* → CH3CHI* + H*", "covered_by": "C6H6*, 3 in the cell, or 1.7 a nm²", "abbreviations": {"C6H6": "benzene, C6H6"}, "face": "Mo(110)", "about": "Part of a network of reactions for the thermal atomic layer deposition of Mo on itself. The slab was cut from the crystal at rev-vdW-DF2's lattice (a = 3.149 Å), and is 6.7 Å thick, with its lowest 50% of atoms held. In rev-vdW-DF2's tests of this slab with Cl, CO and an adatom, a finer k-mesh than the energies' moved an energy of adsorption by up to 0.03 eV (1.5%), a wider cell (where the site was the same) by 0.02 eV (0.8%), and more held layers by 0.02 eV (0.9%), where the percentages are of those energies' mean size. ", "method": "Plane-wave PAW DFT in our DFT code. rev-vdW-DF2 made the structures and vibrations, from starts that learned potentials proposed, and r²SCAN+rVV10, optB88-vdW and RPBE are single points on those structures. optB88-vdW is close kin to rev-vdW-DF2, so their agreement shows little. RPBE has no dispersion, so it binds large fragments too weakly, to the slab and to each other. A star marks what is adsorbed. Energies are electronic, with no zero-point energy unless they say so. PET-MAD ran with D3 dispersion. The slab is Mo100, with its lowest 50 atoms held, in a cell of 1.75 nm² by 25 Å, with a dipole correction. Its k-mesh is 2×2 shifted for structures and 3×3 for energies, which are extrapolated from a Gaussian smearing of 0.2 eV. Each energy had a search for lower electronic states. rev-vdW-DF2's also tested for a magnet, and the other methods have spin only where it found one. In a bond or a structure the slab's atoms are marked (s) and the layer's (l), and z is from the slab's highest atom under the layer alone. Atoms count as bonded within 1.22 times the sum of their covalent radii plus 0.1 Å, and hollows of different stacking aren't told apart. Wavenumbers are with the slab held still, so by the reduced mass the stretch of a bond to one of its atoms is too low, by up to about half where that atom is much the lighter. The layer is held still too, so the stretch of a heavy atom's bond to one of its light atoms can be several times too low. The layer's copies are spectators, and whatever the equation names is added to them. Every structure has that same count, which stay whole on the slab but are arranged anew, and its energy is taken against the layer alone, as its own search arranged it, which needn't be the lowest way. What is added can squeeze the spectators into the rest of a small cell, which can cost more than on a wide face at this coverage. Only a metal atom that is added, bare or in a complex, may bond to spectators, and not if one of its ligands is their like. Any other bond to one counts as another species, and so as another step. Whether such a layer would form, or last at a process's temperature, isn't tested here. Each reactant and product is at its lowest found, in a cell of its own with the whole layer.", "the_layer_alone_in_rev-vdW-DF2": {"copies_by_their_bonds": {"C to 1 Mo (×3); C to 2 Mo (×2); C to 3 Mo": 3}}, "search": "The learned potential PET-MAD began 36 scans and 80 guesses with the bonds half made, and refined the lowest. DFT tried 3 of its lowest paths, and a lower one may exist. Moves between sites, of the spectators too, are taken to be faster than the step.", "known_errors": ["Against 15 barriers of small molecules on Ru, Rh, Ir and NiAl, derived from measurements (three are those of functionals that match molecular beams, one of them RPBE), the mean absolute error was 0.41 eV (46% of the mean size) in rev-vdW-DF2, 0.50 (55%) in r²SCAN+rVV10, 0.35 (39%) in optB88-vdW and 0.16 (18%) in RPBE. On average rev-vdW-DF2 put the 7 from the gas 0.56 eV (77%) too low, the 5 splittings on the surface 0.29 eV (31%) too low and the 3 recombinations 0.28 eV (22%) too high. In rev-vdW-DF2, 29 differences between them of over 0.2 eV (0.87 on average) were 58% off, and 86% had the right sign. So rev-vdW-DF2 missed our pass mark (0.2 eV and 25%, with differences under 50% off and 85% right in sign). RPBE met it. Trends between faces are barely tested. No measured case had a halogen, a precursor or a large ligand, or was on Mo or a silicide.", "That check is of clean faces. Among spectators only two values were checked, water's binding among O on Ru and CO's barrier to burning among O on Rh (with 0.44 of a layer, against the measured 0.5), and the mean absolute error was 0.18 eV (20% of the mean size) in rev-vdW-DF2, 0.33 (37%) in r²SCAN+rVV10, 0.18 (21%) in optB88-vdW and 0.27 (30%) in RPBE. These are too few for a pass.", "A lower arrangement may exist. A fragment that is no step's reactant has seldom had such a start.", "Of 161 random states and tops on covered faces, a search twice as long from another seed found one lower by over 0.1 eV for 29 (18%), by 1.12 eV at most, and only a higher one for 25. It found one for 1 of the 2 that had none.", "In 14 random cases with no spin in the narrower cells, VASP's r²SCAN+rVV10 gave the saddles' heights over their two ends within 0.008 eV of this program's on average (1.0% of their mean size), and 0.04 eV at worst."], "outcome": "On the lowest proposed path DFT couldn't converge this step's saddle, so the barrier is only an estimate, which may be too high or too low. The top is no stationary point: DFT relaxed it with its reacting coordinates held where PET-MAD's path was highest, and with springs on any other bond within the adsorbate that was about to part. ", "in_rev-vdW-DF2": {"apart": {"CH3CH2I*": "I to 3 Mo", "H*": "H to 3 Mo"}, "at_the_top": {"bonds_to_the_slab_Å": {"C5–Mo(s)": [2.17], "H7–Mo(s)": [1.92], "I8–Mo(s)": [2.77, 2.84]}, "own_bonds_Å": {"C1–H4": 1.12, "C1–C5": 1.53, "C5–H7": 1.21, "C5–I8": 2.55}, "bader_charge_e": -0.78, "bader_charges_e": {"C1": -0.01, "H2": 0.01, "H3": -0.0, "H4": -0.04, "C5": -0.33, "H6": 0.01, "H7": -0.1, "I8": -0.32}, "work_function_eV": {"the_layer_alone": 3.73, "with_it": 3.63}, "wavenumbers_cm-1": "13i 48 65 108 158 215 245 299 348 552 871 973 989 1092 1197 1334 1350 1389 1427 1862 2688 2928 2966 2983", "to_the_nearest_spectators_Å": ["H4–H(l) 2.18", "I8–H(l) 3.26", "I8–H(l) 3.28"]}}, "notes": ["CH3CHI* has no energy on this layer, as no state was found in which both stay whole, with no bond between them that would count as another species.", "Some of the clean face's values are from a cell of another width.", "The clean face's top is no saddle.", "Past the top further bonds part, to give CH3CH* + H* + I*, so the path doesn't end at the equation's products."], "doubts": ["The barrier to getting through the layer from the gas has no estimate here, and may be what limits this step."], "run_times": ["a search for a fragment's layers with the learned potential PET-MAD (172 atoms): 2,164 s on 16 vCPUs (Intel Xeon).", "anneals by molecular dynamics, and relaxations with a learned potential, and not DFT (136 atoms): 90 s on one shared H100.", "relaxations with a learned potential, and not DFT (136 atoms): 2 s on one shared H100.", "rev-vdW-DF2 relaxation of a slab in our DFT code, 4 runs (136 atoms): 226 to 452 s each on 16 vCPUs (AMD EPYC).", "rev-vdW-DF2 single point on a slab in our DFT code, with a search for lower electronic states, 3 runs (136 to 144 atoms): 68 to 901 s each on 16 vCPUs (AMD EPYC, Intel Xeon).", "a search for a fragment's poses with the learned potential PET-MAD (108 atoms): 541 s on 16 vCPUs (AMD EPYC).", "a search for a step's saddles with the learned potential PET-MAD, 2 runs (108 to 144 atoms): 2,550 to 4,297 s each on 16 vCPUs (AMD EPYC, Intel Xeon).", "a search for a fragment's poses among spectators with the learned potential PET-MAD (144 atoms): 536 s on 16 vCPUs (AMD EPYC).", "rev-vdW-DF2 search for a saddle and its ends in our DFT code, with the learned potential PET-MAD choosing the steps (144 atoms): 13,992 s on 16 vCPUs (AMD EPYC).", "r²SCAN+rVV10 single point on a slab in our DFT code, with a search for lower electronic states, 2 runs (136 to 144 atoms): 278 to 503 s each on 16 vCPUs (AMD EPYC, Intel Xeon).", "optB88-vdW single point on a slab in our DFT code, with a search for lower electronic states, 2 runs (136 to 144 atoms): 112 to 169 s each on 16 vCPUs (AMD EPYC, Intel Xeon).", "RPBE single point on a slab in our DFT code, with a search for lower electronic states, 2 runs (136 to 144 atoms): 104 to 153 s each on 16 vCPUs (AMD EPYC, Intel Xeon).", "rev-vdW-DF2 force constants of an adsorbate by finite differences in our DFT code, 2 runs (144 atoms): 1,054 to 1,253 s each on 16 vCPUs (Intel Xeon)."]}